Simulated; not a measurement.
{"formula": "C6H6LaNO8S", "space_group": "P-1", "property": "band gap", "method": {"name": "HSE06, without phonons or spin–orbit coupling, but for the values that name the coupling", "program": "dft"}, "notes": ["Coordinates of k are in the reciprocal axes of the conventional cell."], "structure": {"cell": {"a": 6.614, "b": 7.316, "c": 10.339, "alpha": 77.37, "beta": 86.44, "gamma": 92}, "sites": [["N", "2i", 0.1981, 0.1272, 0.3551], ["H", "2i", 0.1404, 0.4641, 0.7765], ["H", "2i", 0.1849, 0.8475, 0.3489], ["H", "2i", 0.219, 0.4043, 0.3655], ["H", "2i", 0.3079, 0.611, 0.8008], ["H", "2i", 0.2909, 0.3229, 0.6104], ["H", "2i", 0.2717, 0.7444, 0.5875], ["La", "2i", 0.3281, 0.2336, 0.0147], ["C", "2i", 0.2141, 0.9438, 0.4125], ["C", "2i", 0.2326, 0.2631, 0.4229], ["C", "2i", 0.2707, 0.2148, 0.5549], ["C", "2i", 0.2595, 0.8919, 0.5435], ["C", "2i", 0.2834, 0.0269, 0.6181], ["C", "2i", 0.323, 0.9795, 0.7623], ["O", "2i", 0.0422, 0.7364, 0.0074], ["O", "2i", 0.1083, 0.6357, 0.2393], ["O", "2i", 0.1408, 0.174, 0.2343], ["O", "2i", 0.2818, 0.4802, 0.7963], ["O", "2i", 0.2622, 0.0923, 0.8289], ["O", "2i", 0.3331, 0.8731, 0.0931], ["O", "2i", 0.3384, 0.5601, 0.0672], ["O", "2i", 0.4189, 0.8339, 0.805], ["S", "2i", 0.1981, 0.701, 0.1037]], "relaxed_in": "r²SCAN+rVV10", "starting_structure": "a measured one from the Crystallography Open Database"}, "values": {"band_gap_eV": 4.11, "gap_type": "direct", "valence_top_at": "zone-boundary point k = (0.5, 0, 0)", "conduction_bottom_at": "zone-boundary point k = (0.5, 0, 0)", "least_direct_gap_eV": 4.11, "band_gap_with_spin_orbit_eV": 4.11}, "ground_state": {"method": "r²SCAN+rVV10", "program": "dft", "energy_above_hull_meV_per_atom": 206, "band_gap_eV": 3.24, "magnetic_order": "none"}, "notes_on_the_results": {"notes": ["The valence bands are as high at the zone-boundary point k = (0.5, −0.5, 0), to within 0.01 eV.", "Spin–orbit coupling doesn't change the gap in r²SCAN on this structure, and so is taken not to change HSE06's."], "on_the_method": {"known_error": "In our tests on crystals other than halides to which it gave 4 to 6 eV, HSE06 missed 14 measured band gaps by 0.4 eV on average, nearly always too narrow, and 28 edges of absorption by as much, either way."}}, "run_times": {"this_property": ["HSE06 single point with band energies (46 atoms, 12 k-points, bands at 7 k-points): 49 s on 16 vCPUs (AMD EPYC).", "r²SCAN single point, 2 runs (46 atoms): 9 s (24 k-points) and 19 s (80 k-points) on 16 vCPUs (AMD EPYC).", "r²SCAN single point with band energies, 2 runs (46 atoms, 24 k-points): 16 s (bands at 46 k-points) and 29 s (bands at 109 k-points) on 16 vCPUs (AMD EPYC).", "r²SCAN+SOC single point with band energies (46 atoms, 24 k-points, with a search for the band edges over many further k-points): 40 s on 16 vCPUs (AMD EPYC).", "Together these used 43 vCPU-minutes.", "Of these, the runs added for a study of the band edges with spin–orbit coupling (methods run: r²SCAN, r²SCAN+SOC) used 30 vCPU-minutes.", "A calculation may also rest on runs that weren't added for it."]}}